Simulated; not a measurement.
{"material": "amorphous SnO₂", "defect": "Mn in place of Sn", "method": "These results are calculated by density functional theory, in the hybrid HSE06 unless a key names another functional. The film is modelled by 6 periodic cells, with no surface, which were chosen from 8 for a low energy and a wide gap. First the learned potential PET-MAD-S 1.6 quenched them from the melt at about 60 K/ps, with springs to keep hot anions from pairing. r²SCAN then aged each by keeping whichever of over 100 local disturbances lowered it, and r²SCAN+rVV10 relaxed it to zero stress. Plain r²SCAN then relaxed its atoms once more. Each site is a random Sn atom of a cell. The film only relaxes about the defect, and isn't melted or annealed with it, so an impurity that was there during growth may be bonded otherwise. Our plane-wave PAW DFT code relaxed each charge at fixed volume and spin, first in r²SCAN (500 eV) from distorted starts and from the neighbouring charges' structures, and then in HSE06 (450 eV) from the best of those, at the k-point (¼, ¼, ¼), with Γ too for the band edges. Spin–orbit coupling and zero-point motion are left out. Charged cells have Kumagai and Oba's correction, and vertical levels that of Gake et al., both in our own code, with the film's dielectric constants from perturbation theory in r²SCAN, at Γ in one to three of its cells.", "known_error": "In our tests, mostly on vacancies, H and main-group guests in oxides and nitrides, a site's thermodynamic level in HSE06 moved by 0.05 eV in VASP at the same structures (root mean square), by 0.2 in a cell four times as large, and by 0.2 with 60% more starts, which moved a mean of six sites by 0.1. Most hardly moved, and a few by 1 eV or more. Those starts moved HSE06's vertical levels by 0.4 eV, and formation energies in both HSE06 and r²SCAN by 0.2, apart from two sites in Si₃N₄. Where we compared them, HSE06's gaps of such cells lay from about 1.5 eV under measured ones (SiO₂ and AlN) to about 1 over (Nb₂O₅), so whether a level near an edge is in a real film's gap isn't settled.", "check_against_measurements": "In HSE06, eleven vertical levels in amorphous oxides were 0.9 eV from measured absorption, photoemission and detrapping energies (root mean square), which misses our bar of 0.6, though an absorption also has the attraction that these leave out. The error in a change was 1.2 eV, against 2.1 for predicting none. HSE06's thermodynamic levels in two silicate glasses failed against redox potentials in melts: under 80% of pairs were in order, and changes were worse than predicting none. A melt compensates each charge and these cells don't, and the errors follow the defect's charge, by about 1 eV for each unit.", "definitions": "A level is the Fermi level at which two relaxed charges are equal in energy, whatever barrier lies between them. A vertical level keeps the atoms of its first charge, and has no attraction between electron and hole. Each method's edges are its own highest filled and lowest empty levels of the same cell with nothing added. They can be tail states, and they and the film's own traps can lie on the miscoordinated atoms that a fast quench leaves. U is the level at which a charge gains an electron less that at which it loses one. It is given only at sites where every carrier is on or beside the defect, and the spin on the Mn changes in both steps with no bond between anions made or broken, so its mean needn't be the difference of the mean levels. A carrier counts as spread if under about half of it lies in a sphere of 15 atoms' volume. So small a cell can't hold a shallow, hydrogen-like state. A state with no unpaired electron is spin-restricted. Each method has its own state of each charge, which is the lowest that it found, except that one with a spread carrier has to be 0.7 eV lower to count, and one with a carrier trapped elsewhere 0.5 eV. Charges that weren't tried can be lower, as the film itself can trap further carriers. A bond is any contact within 0.45 Å of the covalent radii's sum that no third atom bridges at over 80°. Formation energies have the Fermi level at the method's own valence edge, and exchange atoms with δ-Mn and grey Sn. They leave out what the glass itself gained, where undoing the defect shows a gain. If the Mn held all the change, its formal valence would be the charge plus 4. An atom's spin or share is that in its Voronoi cell.", "charges_tried": ["+1", "0", "−1", "−2"], "site": "5 of 6", "place_angstrom": [10.82, 3.91, 5.6], "bonds_of_the_Sn_that_was_there_in_r2scan": "O at 2.00, O at 2.02, O at 2.08, O at 2.08, O at 2.10, O at 2.17 Å", "the_host_cells_atoms_by_number_of_bonds_in_r2scan": {"O": {"2": 4, "3": 64, "4": 2}, "Sn": {"5": 5, "6": 27, "7": 3}}, "structure_before_relaxing_made_from_the_r2scan_host": {"lattice_angstrom": [[10.999, 0.039, -0.393], [0.041, 11.011, -0.173], [-0.396, -0.174, 11.246]], "positions_angstrom": {"O1": [5.16, 1.58, 5.37], "O2": [10.56, 9.31, 7.0], "O3": [10.29, 1.19, 9.83], "O4": [6.79, 6.01, 6.12], "O5": [5.64, 6.59, 3.9], "O6": [10.06, 11.08, 2.39], "O7": [3.19, 2.37, 7.11], "O8": [4.18, -0.29, 0.01], "O9": [5.4, 4.5, 10.66], "O10": [1.7, 9.64, 9.45], "O11": [12.05, 3.11, 1.48], "O12": [3.47, 4.23, 0.75], "O13": [0.71, -0.47, 5.61], "O14": [5.01, 7.01, 1.04], "O15": [10.18, 3.04, 3.73], "O16": [3.31, -0.36, 6.26], "O17": [2.47, 1.65, 10.65], "O18": [0.28, 3.88, 10.77], "O19": [10.92, 8.22, 2.92], "O20": [6.05, 0.03, 3.62], "O21": [4.63, 1.61, 9.23], "O22": [2.58, 7.55, 3.49], "O23": [3.5, 5.84, 5.89], "O24": [7.61, 5.75, 9.21], "O25": [5.0, 4.12, 6.96], "O26": [7.13, 2.93, 7.79], "O27": [7.72, 1.89, 2.9], "O28": [1.8, 4.01, 5.3], "O29": [8.83, 4.14, 5.63], "O30": [1.65, 6.18, 11.36], "O31": [4.66, 9.42, 1.79], "O32": [8.1, 6.83, 0.45], "O33": [9.49, 3.71, 8.27], "O34": [7.95, 8.96, 8.23], "O35": [3.22, 4.44, 9.3], "O36": [4.24, 3.69, 3.84], "O37": [2.08, 5.08, 2.97], "O38": [7.77, 4.01, 1.56], "O39": [9.13, 8.02, 5.48], "O40": [1.6, 7.79, 5.93], "O41": [6.19, 11.22, 7.11], "O42": [0.93, 4.31, 7.7], "O43": [1.56, 1.57, 4.4], "O44": [6.83, 9.16, 5.61], "O45": [9.15, 0.39, 7.73], "O46": [7.7, 10.98, 0.9], "O47": [7.83, 8.57, 2.98], "O48": [0.97, 6.83, 8.59], "O49": [8.4, 6.04, 3.49], "O50": [4.33, 9.01, 4.5], "O51": [-0.01, 5.86, 5.43], "O52": [10.19, 6.53, 10.22], "O53": [1.21, 0.37, 1.1], "O54": [1.89, 8.91, 0.87], "O55": [4.59, 9.71, 8.84], "O56": [9.59, 6.15, 7.47], "O57": [-0.06, 1.91, 6.45], "O58": [7.27, 0.79, 9.9], "O59": [8.19, 2.99, 10.65], "O60": [1.47, 0.69, 8.34], "O61": [5.68, 2.21, 1.03], "O62": [6.97, 8.93, -0.85], "O63": [1.99, 10.18, 3.09], "O64": [9.65, 8.79, 0.7], "O65": [3.67, 1.5, 2.64], "O66": [10.3, 5.55, 1.67], "O67": [3.43, 7.5, 10.03], "O68": [6.59, 3.73, 4.27], "O69": [8.82, 11.02, 4.71], "O70": [10.29, 9.07, 9.7], "Sn71": [8.4, 3.98, 3.48], "Sn72": [6.51, 10.19, 8.89], "Sn73": [2.29, 9.3, 4.84], "Sn74": [1.85, 6.11, 4.68], "Sn75": [5.34, 10.54, 5.31], "Sn76": [7.97, 4.87, 7.37], "Sn77": [5.09, 8.84, -0.18], "Sn78": [0.31, 9.62, 1.94], "Sn79": [-0.17, 5.15, 9.22], "Sn80": [7.42, 7.38, 4.67], "Sn81": [8.59, 1.99, 8.88], "Sn82": [2.4, 3.07, 3.42], "Sn83": [-0.12, -0.47, 9.06], "Sn84": [3.07, -0.22, 1.71], "Sn85": [10.83, 7.4, 6.47], "Sn86": [3.59, 5.68, 10.91], "Sn87": [5.25, 4.98, 5.13], "Sn88": [5.58, 2.09, 3.35], "Sn89": [7.99, 10.62, 2.82], "Sn90": [7.33, 4.84, 11.03], "Sn91": [1.1, 7.9, 10.33], "Sn92": [2.93, 4.38, 7.31], "Sn93": [3.11, 0.05, 9.41], "Sn94": [8.58, 7.84, 10.12], "Sn95": [8.66, 9.8, 6.38], "Sn96": [4.52, 3.03, -0.44], "Sn97": [9.34, 7.26, 2.1], "Sn98": [-0.47, 0.97, 4.65], "Sn99": [4.43, 7.76, 2.85], "Sn100": [1.85, 1.08, 6.4], "Sn101": [1.06, 2.13, 0.14], "Sn102": [5.31, 2.14, 7.32], "Sn103": [7.63, 1.91, 0.76], "Sn104": [12.01, 5.13, 0.87], "Mn105": [10.82, 3.91, 5.6]}}, "gap_in_hse06_ev": 2.3, "gap_in_r2scan_ev": 1.23, "levels": [{"charges": "+1/0", "above_valence_edge_in_hse06_ev": 0.75, "below_conduction_edge_in_hse06_ev": 1.55, "above_valence_edge_in_r2scan_ev": 0.2, "notes_on_hse06": ["Here the spin changes on the atoms beside the Mn, and hardly on the Mn itself."]}, {"charges": "0/−1", "above_valence_edge_in_hse06_ev": 1.99, "below_conduction_edge_in_hse06_ev": 0.3, "above_valence_edge_in_r2scan_ev": 1.85}, {"charges": "−1/−2", "above_valence_edge_in_hse06_ev": 3.55, "below_conduction_edge_in_hse06_ev": -1.25, "notes_on_hse06": ["Here it lies above the conduction edge, so charge −2 is at best metastable."]}], "vertical_levels": [{"from_charge": "+1", "to_charge": "0", "above_valence_edge_in_hse06_ev": 2.73, "below_conduction_edge_in_hse06_ev": -0.43, "notes_on_hse06": ["Here it lies within the conduction band."]}, {"from_charge": "−1", "to_charge": "0", "above_valence_edge_in_hse06_ev": 0.67, "below_conduction_edge_in_hse06_ev": 1.63}, {"from_charge": "−2", "to_charge": "−1", "above_valence_edge_in_hse06_ev": 2.12, "below_conduction_edge_in_hse06_ev": 0.18}], "u_by_charge_in_hse06_ev": {"−1": 1.56}, "states_in_hse06": [{"charge": "+1", "unpaired_electrons": 2, "carriers": "on or beside the defect", "lowest_of_the_charges_tried_at_fermi_levels": "below 0.75 eV", "formation_energy_in_r2scan_ev": -0.6, "correction_included_in_hse06_ev": -0.01, "bonds_of_the_added_Mn": "O at 1.85, O at 1.85, O at 1.88, O at 1.95, O at 1.95, O at 1.97 Å", "atoms_with_most_spin": [{"atom": "Mn105", "spin": 2.95}, {"atom": "O28", "spin": -0.53, "from_the_added_atom_angstrom": 1.9, "bonds": "Mn at 1.85, Sn at 2.16 Å"}, {"atom": "O43", "spin": -0.42, "from_the_added_atom_angstrom": 3.1, "bonds": "Sn at 2.04, Sn at 2.13, Sn at 2.21 Å"}], "other_minima": [{"uncorrected_energy_over_this_in_hse06_ev": 0.23, "unpaired_electrons": 4}], "unpaired_electrons_tried_in_either_method": [0, 2, 4], "starts": {"HSE06": 2, "r²SCAN": 17}, "largest_force_ev_per_angstrom": 0.017, "relaxed_positions_of_atoms_that_moved_over_0.15_angstrom": {"O6": [10.13, 10.92, 2.5], "O19": [11.07, 7.86, 2.86], "O22": [2.69, 7.69, 3.44], "O23": [3.19, 5.65, 5.65], "O28": [1.56, 3.67, 5.14], "O29": [9.0, 4.14, 5.63], "O35": [3.11, 4.56, 9.27], "O37": [1.94, 5.13, 2.87], "O40": [1.5, 7.87, 5.79], "O42": [0.83, 4.3, 7.47], "O46": [7.84, 11.03, 0.95], "O52": [10.21, 6.37, 10.22], "O57": [-0.09, 2.06, 6.39], "O66": [10.18, 5.45, 1.62], "Sn73": [2.36, 9.42, 4.9], "Sn74": [1.51, 6.41, 4.32], "Sn82": [2.41, 3.13, 3.23], "Sn104": [11.86, 5.14, 0.74], "Mn105": [10.85, 3.87, 5.43]}}, {"charge": "0", "unpaired_electrons": 3, "carriers": "on or beside the defect", "lowest_of_the_charges_tried_at_fermi_levels": "above 0.75 eV and below 1.99 eV", "formation_energy_in_r2scan_ev": -0.4, "bonds_of_the_added_Mn": "O at 1.86, O at 1.89, O at 1.90, O at 1.94, O at 1.96, O at 1.97 Å", "atoms_with_most_spin": [{"atom": "Mn105", "spin": 2.99}], "unpaired_electrons_tried_in_either_method": [1, 3], "starts": {"HSE06": 1, "r²SCAN": 11}, "largest_force_ev_per_angstrom": 0.02, "relaxed_positions_of_atoms_that_moved_over_0.15_angstrom": {"O15": [10.26, 3.14, 3.8], "O29": [9.03, 4.13, 5.66], "O42": [0.84, 4.33, 7.55], "O57": [-0.02, 2.08, 6.38]}}, {"charge": "−1", "unpaired_electrons": 4, "carriers": "on or beside the defect", "lowest_of_the_charges_tried_at_fermi_levels": "above 1.99 eV", "formation_energy_in_r2scan_ev": 1.45, "correction_included_in_hse06_ev": 0.2, "bonds_of_the_added_Mn": "O at 1.91, O at 1.91, O at 1.94, O at 1.98, O at 2.16, O at 2.37 Å", "atoms_with_most_spin": [{"atom": "Mn105", "spin": 3.76}], "other_minima": [{"uncorrected_energy_over_this_in_hse06_ev": 1.11, "unpaired_electrons": 2, "carriers": "some away from the defect"}], "unpaired_electrons_tried_in_either_method": [0, 2, 4], "starts": {"HSE06": 2, "r²SCAN": 14}, "largest_force_ev_per_angstrom": 0.015, "relaxed_positions_of_atoms_that_moved_over_0.15_angstrom": {"O15": [10.12, 2.95, 3.54], "O29": [8.98, 4.12, 5.6], "O57": [-0.04, 2.08, 6.37], "O66": [10.47, 5.65, 1.6], "O67": [3.66, 7.48, 9.97], "Sn91": [0.92, 7.93, 10.35], "Sn104": [12.17, 5.14, 0.85]}}, {"charge": "−2", "unpaired_electrons": 5, "carriers": "on or beside the defect", "correction_included_in_hse06_ev": 0.65, "bonds_of_the_added_Mn": "O at 2.05, O at 2.07, O at 2.14, O at 2.15, O at 2.25, O at 2.42 Å", "atoms_with_most_spin": [{"atom": "Mn105", "spin": 4.6}], "other_minima": [{"uncorrected_energy_over_this_in_hse06_ev": -0.2, "unpaired_electrons": 5, "carriers": "some away from the defect"}, {"uncorrected_energy_over_this_in_hse06_ev": -0.19, "unpaired_electrons": 3, "carriers": "some away from the defect"}], "unpaired_electrons_tried_in_either_method": [1, 3, 5], "starts": {"HSE06": 4, "r²SCAN": 15}, "largest_force_ev_per_angstrom": 0.036, "relaxed_positions_of_atoms_that_moved_over_0.15_angstrom": {"O15": [10.11, 2.94, 3.61], "O35": [3.39, 4.38, 9.26], "O66": [10.45, 5.66, 1.55], "O67": [3.71, 7.45, 9.91], "Sn91": [0.88, 7.93, 10.35], "Sn104": [12.18, 5.14, 0.85]}}]}